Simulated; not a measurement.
{"material": "amorphous Si₀.₉Hf₀.₁O₂ on Si", "family": "amorphous insulators on silicon, germanium and other cubic channels", "design": {"channel": "Si", "host": "Si", "guest": "Hf", "share": 0.1, "nitrogen": 0}, "what": "one cell of amorphous Si₀.₉Hf₀.₁O₂", "formula": "Hf4O76Si34", "method": "Quenched from the melt with the learned potential PET-MAD, which also gave the vibrations, and relaxed with its cell in r²SCAN (our DFT code). The gap with vibrations is from one snapshot, so its difference from the gap at rest is noisy. A gap is at Γ. It passes over one filled level for every 20 anions, and up to as many empty ones that are spread over fewer than ten atoms. The optical permittivity is from r²SCAN in VASP.", "check_against_measurements": {"summary": "This method failed its check, against internal photoemission from one group on 12 channels and photoemission from seven groups on silicon. Between channels, a change in the insulator's conduction edge over the channel's valence edge was 0.68 eV off (root mean square), where 0.5 was allowed and predicting no change gives 0.70. A change of insulator was 0.69 eV off for electrons, against 0.64, and 0.87 for holes, against 0.92. Without silica, both were about twice as far off as predicting no change. Against internal photoemission, the conduction edges of insulators other than silica lay 0.5 eV too low on silicon, on average, and 0.5 eV too high on germanium. Barriers for holes were 0.7 eV too high on average, and Al₂O₃'s and HfO₂'s on silicon 0.9 to 2.3 eV too high. Nine of the alloy channels weren't compared, SiGe among them. The channel's gap, which the barrier for electrons subtracts, is unchecked, as are the density, the permittivity and the bonds.", "properties": {}}, "caveats": ["By our own rule, a cell is partly crystallised if its cations' strongest Bragg peak is over half a perfect crystal's. Glassy ones have 0.15 to 0.4 of it, and some lie between.", "The hybrid's gaps of these glasses can miss those of real films by about 2 eV either way. Silica's is 9.9 eV against a measured 8.9 (Afanas'ev and Stesmans, 2000)."], "quench_ps": 13.8, "partly_crystallised": false, "density_g_cm3": 2.766, "optical_permittivity_zz": 2.232, "gap_ev": {"r2scan": 6.096, "hse06": 7.259, "dielectric_dependent_pbe0": 10.09, "dielectric_dependent_pbe0_with_vibrations": 9.027}, "cations": {"Hf": {"anions_around": 5.25, "median_bond_angstrom": 1.99}, "Si": {"anions_around": 4.0, "median_bond_angstrom": 1.622}}, "largest_force_left_ev_angstrom": 0.049, "structure_from_learned_potential": {"lattice_angstrom": [[11.946, 0.0, 0.0], [0.0, 11.946, 0.0], [0.0, 0.0, 11.946]], "sites_fractional": [["O", 0.477, 0.8735, 0.4598], ["O", 0.218, 0.6583, 0.9943], ["O", 0.1387, 0.3243, 0.6796], ["Si", 0.2259, 0.3001, 0.5759], ["O", 0.3724, 0.2392, 0.2358], ["Si", 0.3435, 0.9169, 0.8124], ["Si", 0.8003, 0.1672, 0.06], ["O", 0.9833, 0.3612, 0.4816], ["O", 0.7261, 0.0666, 0.1096], ["O", 0.426, 0.1889, 0.0253], ["O", 0.5763, 0.3265, 0.5958], ["O", 0.9263, 0.276, 0.6803], ["O", 0.2768, 0.2499, 0.8794], ["O", 0.065, 0.1218, 0.6417], ["O", 0.1645, 0.2343, 0.4749], ["Si", 0.8981, 0.5254, 0.1773], ["Si", 0.5323, 0.3809, 0.4704], ["Si", 0.1915, 0.8942, 0.5901], ["O", 0.0573, 0.9205, 0.6003], ["Si", 0.4014, 0.2922, 0.1134], ["O", 0.9681, 0.451, 0.0853], ["Si", 0.1477, 0.6425, 0.5895], ["Si", 0.9556, 0.0897, 0.8854], ["Si", 0.7659, 0.6987, 0.8594], ["O", 0.3488, 0.7391, 0.2336], ["O", 0.5824, 0.1932, 0.2667], ["O", 0.2556, 0.915, 0.7089], ["O", 0.4663, 0.4882, 0.5216], ["Si", 0.5376, 0.7635, 0.7504], ["O", 0.2895, 0.3558, 0.0709], ["O", 0.921, 0.864, 0.0887], ["O", 0.327, 0.2346, 0.632], ["Hf", 0.3648, 0.6215, 0.9225], ["O", 0.0474, 0.0146, 0.1964], ["O", 0.4795, 0.1847, 0.8083], ["O", 0.8382, 0.1403, 0.931], ["Si", 0.336, 0.5263, 0.5265], ["O", 0.0857, 0.7863, 0.8664], ["Si", 0.9005, 0.3693, 0.5851], ["O", 0.2694, 0.4104, 0.5136], ["O", 0.723, 0.3543, 0.7566], ["Hf", 0.4773, 0.1845, 0.6471], ["O", 0.6809, 0.151, 0.6489], ["O", 0.0074, 0.5861, 0.9033], ["O", 0.9157, 0.6493, 0.1266], ["Si", 0.2957, 0.6274, 0.2949], ["Si", 0.451, 0.6588, 0.1809], ["Si", 0.0332, 0.9393, 0.0845], ["Hf", 0.652, 0.3652, 0.203], ["O", 0.7795, 0.3269, 0.5396], ["O", 0.0638, 0.6473, 0.6953], ["O", 0.8777, 0.4798, 0.6638], ["Si", 0.6506, 0.7862, 0.2847], ["O", 0.4501, 0.0397, 0.5866], ["Si", 0.9601, 0.1117, 0.2386], ["Si", 0.0726, 0.2967, 0.3976], ["O", 0.6657, 0.7718, 0.4204], ["O", 0.6679, 0.929, 0.5827], ["O", 0.0879, 0.578, 0.4835], ["O", 0.3267, 0.4669, 0.8877], ["O", 0.4601, 0.6641, 0.7959], ["O", 0.5681, 0.6892, 0.2386], ["O", 0.4693, 0.8806, 0.7762], ["O", 0.7705, 0.4832, 0.1917], ["Si", 0.7283, 0.0483, 0.5572], ["Si", 0.4579, 0.1889, 0.3268], ["O", 0.3014, 0.8211, 0.9026], ["O", 0.9008, 0.4043, 0.8787], ["O", 0.5574, 0.7469, 0.6171], ["O", 0.0202, 0.2034, 0.3187], ["O", 0.6141, 0.4036, 0.3696], ["Si", 0.8402, 0.7574, 0.1045], ["O", 0.1438, 0.8621, 0.0656], ["Si", 0.0808, 0.5326, 0.3532], ["O", 0.4649, 0.6497, 0.0482], ["Si", 0.0481, 0.2316, 0.7188], ["O", 0.1253, 0.4045, 0.3352], ["O", 0.9343, 0.01, 0.7761], ["Si", 0.3809, 0.1639, 0.8995], ["O", 0.7307, 0.2796, 0.0867], ["O", 0.2667, 0.5833, 0.6297], ["O", 0.4174, 0.0671, 0.3688], ["O", 0.8555, 0.0558, 0.301], ["O", 0.8831, 0.7334, 0.7981], ["Si", 0.0098, 0.687, 0.8134], ["O", 0.3405, 0.0355, 0.8772], ["O", 0.0236, 0.0198, 0.9768], ["Si", 0.2498, 0.369, 0.941], ["O", 0.0381, 0.1921, 0.8467], ["Si", 0.7013, 0.2877, 0.6416], ["O", 0.3195, 0.6154, 0.427], ["O", 0.1635, 0.6101, 0.2771], ["O", 0.1184, 0.398, 0.9338], ["O", 0.1868, 0.7655, 0.552], ["O", 0.3881, 0.5454, 0.232], ["Si", 0.1812, 0.7833, 0.9632], ["Si", 0.8149, 0.4532, 0.7862], ["Si", 0.3989, 0.9829, 0.4746], ["Si", 0.0004, 0.4602, 0.9541], ["O", 0.5094, 0.3741, 0.1232], ["Hf", 0.6914, 0.0535, 0.2719], ["O", 0.956, 0.5322, 0.3016], ["O", 0.6828, 0.0909, 0.4405], ["O", 0.2665, 0.9577, 0.4949], ["O", 0.66, 0.7646, 0.8084], ["O", 0.7661, 0.7738, 0.216], ["O", 0.7529, 0.5637, 0.8342], ["O", 0.8628, 0.0363, 0.5734], ["Si", 0.5935, 0.8323, 0.5188], ["O", 0.7689, 0.7321, 0.991], ["O", 0.9188, 0.1791, 0.1283], ["Si", 0.9763, 0.0187, 0.6467], ["O", 0.6095, 0.9127, 0.2644], ["O", 0.4575, 0.2681, 0.4406]]}, "structure_after_r2scan": {"lattice_angstrom": [[11.848, -0.037, 0.061], [-0.037, 12.423, -0.418], [0.061, -0.418, 11.779]], "sites_fractional": [["O", 0.4705, 0.8881, 0.4629], ["O", 0.2274, 0.6709, 0.9762], ["O", 0.1454, 0.3114, 0.6925], ["Si", 0.2366, 0.3078, 0.5878], ["O", 0.363, 0.2376, 0.2372], ["Si", 0.3391, 0.9212, 0.8013], ["Si", 0.8073, 0.1612, 0.0681], ["O", 0.0012, 0.3526, 0.4968], ["O", 0.7311, 0.0644, 0.1106], ["O", 0.4145, 0.1827, 0.0262], ["O", 0.5819, 0.322, 0.594], ["O", 0.9324, 0.2756, 0.6945], ["O", 0.2769, 0.2514, 0.8773], ["O", 0.0604, 0.1192, 0.6335], ["O", 0.1869, 0.2375, 0.4778], ["Si", 0.894, 0.5299, 0.1813], ["Si", 0.5306, 0.3757, 0.4775], ["Si", 0.1855, 0.8891, 0.5752], ["O", 0.0521, 0.9203, 0.5869], ["Si", 0.3956, 0.2874, 0.1163], ["O", 0.9727, 0.4676, 0.0838], ["Si", 0.1485, 0.6467, 0.5819], ["Si", 0.9621, 0.0831, 0.887], ["Si", 0.7589, 0.6946, 0.8593], ["O", 0.3455, 0.7241, 0.2389], ["O", 0.5749, 0.1886, 0.2686], ["O", 0.2537, 0.9089, 0.6942], ["O", 0.4655, 0.4806, 0.5352], ["Si", 0.5341, 0.7665, 0.745], ["O", 0.2902, 0.3567, 0.0736], ["O", 0.9271, 0.8508, 0.0766], ["O", 0.3496, 0.2697, 0.6436], ["Hf", 0.3688, 0.6144, 0.9103], ["O", 0.0372, 0.0068, 0.2009], ["O", 0.4828, 0.1842, 0.8122], ["O", 0.8457, 0.1369, 0.9357], ["Si", 0.3372, 0.5261, 0.5324], ["O", 0.0818, 0.7838, 0.8661], ["Si", 0.911, 0.3587, 0.5966], ["O", 0.2581, 0.4211, 0.5341], ["O", 0.721, 0.3582, 0.7596], ["Hf", 0.483, 0.1865, 0.6504], ["O", 0.681, 0.1573, 0.6561], ["O", 0.0139, 0.5862, 0.8965], ["O", 0.8995, 0.6525, 0.1445], ["Si", 0.3066, 0.6088, 0.2896], ["Si", 0.4556, 0.6621, 0.1744], ["Si", 0.032, 0.9345, 0.0818], ["Hf", 0.6528, 0.364, 0.2081], ["O", 0.7926, 0.3118, 0.5431], ["O", 0.061, 0.6494, 0.6873], ["O", 0.8822, 0.4716, 0.6702], ["Si", 0.6462, 0.8068, 0.2803], ["O", 0.4204, 0.055, 0.5878], ["Si", 0.9597, 0.1088, 0.2479], ["Si", 0.0874, 0.2892, 0.4048], ["O", 0.6631, 0.7967, 0.4164], ["O", 0.6549, 0.9435, 0.5946], ["O", 0.096, 0.571, 0.4768], ["O", 0.3319, 0.4614, 0.8902], ["O", 0.4551, 0.6693, 0.7835], ["O", 0.5712, 0.7065, 0.229], ["O", 0.4677, 0.8815, 0.7723], ["O", 0.7672, 0.4822, 0.1932], ["Si", 0.722, 0.0516, 0.5619], ["Si", 0.4477, 0.1878, 0.326], ["O", 0.2959, 0.8412, 0.8956], ["O", 0.8969, 0.414, 0.8841], ["O", 0.5564, 0.7571, 0.6083], ["O", 0.0318, 0.1914, 0.3312], ["O", 0.6173, 0.3965, 0.3781], ["Si", 0.8383, 0.7585, 0.1064], ["O", 0.1474, 0.8653, 0.0658], ["Si", 0.0877, 0.5163, 0.3468], ["O", 0.4654, 0.6542, 0.0385], ["Si", 0.0521, 0.2229, 0.7241], ["O", 0.1263, 0.39, 0.3336], ["O", 0.9379, 0.0073, 0.7711], ["Si", 0.3759, 0.1639, 0.8953], ["O", 0.7388, 0.2707, 0.1011], ["O", 0.2715, 0.6041, 0.6284], ["O", 0.4067, 0.0712, 0.3664], ["O", 0.848, 0.069, 0.3104], ["O", 0.8792, 0.723, 0.8002], ["Si", 0.0084, 0.6836, 0.8116], ["O", 0.3326, 0.0428, 0.8588], ["O", 0.0226, 0.0119, 0.9771], ["Si", 0.2523, 0.3693, 0.9422], ["O", 0.0463, 0.1804, 0.8501], ["Si", 0.7051, 0.2869, 0.6422], ["O", 0.3305, 0.5936, 0.4214], ["O", 0.1767, 0.578, 0.2663], ["O", 0.1212, 0.4032, 0.9317], ["O", 0.1779, 0.7626, 0.5363], ["O", 0.4103, 0.545, 0.2183], ["Si", 0.1855, 0.7908, 0.9551], ["Si", 0.8122, 0.4557, 0.7907], ["Si", 0.3863, 0.9904, 0.4691], ["Si", 0.0045, 0.4691, 0.951], ["O", 0.5101, 0.3594, 0.128], ["Hf", 0.6838, 0.0592, 0.2727], ["O", 0.9604, 0.5257, 0.3017], ["O", 0.6693, 0.0885, 0.448], ["O", 0.2557, 0.9509, 0.479], ["O", 0.6558, 0.7589, 0.807], ["O", 0.7662, 0.8029, 0.2156], ["O", 0.7445, 0.5635, 0.8341], ["O", 0.8569, 0.0352, 0.5713], ["Si", 0.5859, 0.8478, 0.5206], ["O", 0.7626, 0.7265, 0.9947], ["O", 0.9254, 0.1738, 0.1388], ["Si", 0.9739, 0.0175, 0.639], ["O", 0.5974, 0.9244, 0.2612], ["O", 0.4499, 0.2718, 0.44]]}, "run_times": ["r²SCAN and HSE06 on the channel's crystal in our DFT code (8 atoms): 26 s on 16 vCPUs (Intel Xeon).", "melt, quench and vibrations of the glass with PET-MAD, 6 runs (114 atoms): 2,569 to 2,647 s each on 4 vCPUs (AMD EPYC).", "r²SCAN relaxation of the glass in our DFT code, 6 runs (114 atoms): 123 to 323 s each on 16 vCPUs (AMD EPYC, Intel Xeon).", "levels of the glass in our DFT code, once with HSE06 and twice with dielectric-dependent PBE0, 6 runs (114 atoms): 223 to 369 s each on 16 vCPUs (AMD EPYC, Intel Xeon).", "melt and quench of the insulator on the channel with PET-MAD, 10 runs (230 atoms): 730 to 1,967 s each on 16 vCPUs (AMD EPYC, Intel Xeon).", "r²SCAN relaxation of the stack in our DFT code, 10 runs (230 atoms): 109 to 243 s each on 16 vCPUs (AMD EPYC, Intel Xeon)."]}